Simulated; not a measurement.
{"formula": "Na2O", "space_group": "Fm-3m", "property": "the cohesive energy", "method": {"name": "diffusion Monte Carlo on cohesion, starting from the crystal as relaxed in r²SCAN", "program": "QMCPACK 4.4.0; Quantum ESPRESSO 7.5", "as_run": ["QMCPACK calculated the energy by diffusion Monte Carlo, with the nodes of LDA's orbitals, for the structure that r²SCAN relaxed, and moved no atom."], "by_quantity": ["cohesive energy: diffusion Monte Carlo"], "in_general": "Fixed-node diffusion Monte Carlo on LDA's orbitals with ccECP pseudopotentials, extrapolated from two supercells and two time steps, without vibrations or spin–orbit coupling. In our tests this set-up missed twelve simple crystals' measurements without zero-point energy (Goldzak et al., 2022) by 0.05 eV per atom on average and 0.12 at most. r²SCAN's average was 0.06. This set-up missed some compounds of Ti or later groups' metals by up to 0.8. Quantum ESPRESSO gives the crystal's orbitals and size corrections, and QMCPACK its energy. The free atoms are QMCPACK's on PySCF's orbitals, or PySCF's alone for H, Li, Be, Na and Mg. Our own scripts extrapolate the energies.", "caveats": ["The error is that of the walks' statistics and of the extrapolation from two supercells to an endless crystal, with an allowance for the fixed nodes and the pseudopotentials. That allowance, 0.06 eV per atom, mostly cancels between two forms of one formula. But a run scatters by about 0.02, or about its statistical error where that is larger, and such scatter doesn't cancel."]}, "notes": ["QMCPACK calculated the energy by diffusion Monte Carlo, with the nodes of LDA's orbitals, for the structure that r²SCAN relaxed, and moved no atom.", "The error is that of the walks' statistics and of the extrapolation from two supercells to an endless crystal, with an allowance for the fixed nodes and the pseudopotentials. That allowance, 0.06 eV per atom, mostly cancels between two forms of one formula. But a run scatters by about 0.02, or about its statistical error where that is larger, and such scatter doesn't cancel. The statistical error is a chosen aim, which longer walks would lower."], "values": {"cohesive_energy_by_diffusion_Monte_Carlo_in_eV_per_atom": 3.02, "correction_by_diffusion_Monte_Carlo_to_the_cohesive_energy_in_eV_per_atom": 0}, "structure": {"cell": {"a": 5.498}, "sites": [["Na", "8c", 0.25, 0.25, 0.25], ["O", "4a", 0, 0, 0]], "relaxed_in": "r²SCAN", "starting_structure": "a measured one from the Crystallography Open Database"}, "notes_on_the_results": {"notes": ["Cohesive energy by diffusion Monte Carlo: 3.02 ± 0.07 eV per atom, from free atoms with the same pseudopotentials, without zero-point motion.", "r²SCAN itself gives 3.02 eV per atom, so the correction by diffusion Monte Carlo is 0.00 ± 0.07.", "The walks were in supercells of 24 and 90 atoms at a time step of 0.025 Ha⁻¹, and in the smaller at 0.05 too. Their cohesive energies were first corrected in LDA, by +0.000 and −0.001 eV per atom for their k-points, and by −0.174 and −0.046 for their size, after Kwee, Zhang and Krakauer (2008). The extrapolation to an endless crystal then changes the larger's by +0.008, and that to no time step by −0.036. The walks' statistics alone give an error of 0.019."], "on_the_method": {"uncertainty_of_the_calculation": {"cohesive energy": "0.07 eV per atom"}}}, "run_times": {"this_calculation": ["Quantum ESPRESSO, LDA ground states without and with the KZK finite-size correction (3 atoms, 288 k-points, 420 Ry cutoff): 36 s on 16 vCPUs (Intel Xeon)."]}}